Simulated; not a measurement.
{"step": "Ni(dmap)2* → Ni(CH3N(CH3)CH2C(CH3)O)(dmap)* + H*", "covered_by": "CH3*, 4 in the cell, or 2.4 a nm²", "abbreviations": {"dmap": "1-dimethylamino-2-propoxide, C5H12NO"}, "face": "NiAl(110)", "about": "Part of a network of reactions for the thermal atomic layer deposition of NiAl on itself. The slab was cut from the crystal at rev-vdW-DF2's lattice (a = 2.881 Å), and is 6.2 Å thick, with its lowest 50% of atoms held and Al and Ni outermost. In rev-vdW-DF2 it had the lowest surface energy of 8 endings of 5 low-index faces that aren't polar, each in its smallest cell, at chemical potentials midway between those of the film's equilibria with its two neighbouring solids. In rev-vdW-DF2's tests of this slab with Cl, CO and an adatom, a finer k-mesh than the energies' moved an energy of adsorption by up to 0.02 eV (1.2%), a wider cell (where the site was the same) by 0.01 eV (1.1%), and more held layers by 0.04 eV (2.9%), where the percentages are of those energies' mean size.", "method": "Plane-wave PAW DFT in our DFT code. rev-vdW-DF2 made the structures and vibrations, from starts that learned potentials proposed, and r²SCAN+rVV10, optB88-vdW and RPBE are single points on those structures. optB88-vdW is close kin to rev-vdW-DF2, so their agreement shows little. RPBE has no dispersion, so it binds large fragments too weakly, to the slab and to each other. A star marks what is adsorbed. Energies are electronic, with no zero-point energy unless they say so. PET-MAD ran with D3 dispersion. The slab is Al56Ni56, with its lowest 56 atoms held, in a cell of 1.64 nm² by 25 Å, with a dipole correction. Its k-mesh is 2×2 shifted for structures and 3×3 for energies, which are extrapolated from a Gaussian smearing of 0.2 eV. Each energy had a search for lower electronic states. rev-vdW-DF2's also tested for a magnet, and the other methods have spin only where it found one. In a bond or a structure the slab's atoms are marked (s) and the layer's (l), and z is from the slab's highest atom under the layer alone. Atoms count as bonded within 1.22 times the sum of their covalent radii plus 0.1 Å, and hollows of different stacking aren't told apart. Wavenumbers are with the slab held still, so by the reduced mass the stretch of a bond to one of its atoms is too low, by up to about half where that atom is much the lighter. The layer is held still too, so the stretch of a heavy atom's bond to one of its light atoms can be several times too low. The layer's copies are spectators, and whatever the equation names is added to them. Every structure has that same count, which stay whole on the slab but are arranged anew, and its energy is taken against the layer alone, as its own search arranged it, which needn't be the lowest way. What is added can squeeze the spectators into the rest of a small cell, which can cost more than on a wide face at this coverage. Only a metal atom that is added, bare or in a complex, may bond to spectators, and not if one of its ligands is their like. Any other bond to one counts as another species, and so as another step. Whether such a layer would form, or last at a process's temperature, isn't tested here. Each reactant and product is at its lowest found, in a cell of its own with the whole layer. But Ni(dmap)2* was sought by landing the free molecule, so a lower form may lie behind a barrier. A path may pass through such a form, and the values still count from the given one.", "the_layer_alone_in_rev-vdW-DF2": {"copies_by_their_bonds": {"C to 1 Al": 2, "C to 1 Al and 1 Ni": 2}}, "search": "The learned potential PET-MAD began 18 scans and 40 guesses with the bonds half made, tried tops in 112 further arrangements of the spectators, and refined the lowest. A further search put DFT's top on the clean face among the spectators. DFT tried only the lowest few paths, and a lower one may exist. Moves between sites, of the spectators too, are taken to be faster than the step.", "known_errors": ["Against 15 barriers of small molecules on Ru, Rh, Ir and NiAl, derived from measurements (three are those of functionals that match molecular beams, one of them RPBE), the mean absolute error was 0.41 eV (46% of the mean size) in rev-vdW-DF2, 0.50 (55%) in r²SCAN+rVV10, 0.35 (39%) in optB88-vdW and 0.16 (18%) in RPBE. On average rev-vdW-DF2 put the 7 from the gas 0.56 eV (77%) too low, the 5 splittings on the surface 0.29 eV (31%) too low and the 3 recombinations 0.28 eV (22%) too high. In rev-vdW-DF2, 29 differences between them of over 0.2 eV (0.87 on average) were 58% off, and 86% had the right sign. So rev-vdW-DF2 missed our pass mark (0.2 eV and 25%, with differences under 50% off and 85% right in sign). RPBE met it. Trends between faces are barely tested. No measured case had a halogen, a precursor or a large ligand, or was on Mo or a silicide.", "In all 26 whole reactions that were checked against tabulated enthalpies (of metal halides, carbonyls and RuO₄), all four methods put the way from the gaseous precursor to the film too far uphill, by a mean 1.6 to 1.9 eV a molecule (47% to 57% of the mean size). Their spread doesn't show this error, and how it's shared among the steps is unknown.", "That check is of clean faces. Among spectators only two values were checked, water's binding among O on Ru and CO's barrier to burning among O on Rh (with 0.44 of a layer, against the measured 0.5), and the mean absolute error was 0.18 eV (20% of the mean size) in rev-vdW-DF2, 0.33 (37%) in r²SCAN+rVV10, 0.18 (21%) in optB88-vdW and 0.27 (30%) in RPBE. These are too few for a pass.", "A lower arrangement may exist. A fragment that is no step's reactant has seldom had such a start.", "Of 161 random states and tops on covered faces, a search twice as long from another seed found one lower by over 0.1 eV for 29 (18%), by 1.12 eV at most, and only a higher one for 25. It found one for 1 of the 2 that had none.", "In 14 random cases with no spin in the narrower cells, VASP's r²SCAN+rVV10 gave the saddles' heights over their two ends within 0.008 eV of this program's on average (1.0% of their mean size), and 0.04 eV at worst."], "outcome": "The top is a saddle that was converged on DFT's forces, with a negative curvature along its mode. DFT relaxations from its two sides gave the structures before and after it. Those could stop at 0.05 eV/Å, so either may be a shelf and no true minimum.", "top_above_the_reactants_eV": {"covered": {"rev-vdW-DF2": 1.3, "r²SCAN+rVV10": 1.26, "optB88-vdW": 1.43, "RPBE": 1.63, "range": "0.37 eV, 26% of their mean size (0.17 eV without RPBE)"}, "clean": {"rev-vdW-DF2": 1.31, "r²SCAN+rVV10": 1.27, "optB88-vdW": 1.44, "RPBE": 1.71}}, "top_above_the_free_molecule_eV": {"covered": {"rev-vdW-DF2": -0.59, "r²SCAN+rVV10": -1.18, "optB88-vdW": -0.72, "RPBE": 1.8, "range": "2.98 eV, 278% of their mean size (0.59 eV without RPBE)", "signs": "differ, but only by RPBE's"}, "clean": {"rev-vdW-DF2": -0.71, "r²SCAN+rVV10": -1.22, "optB88-vdW": -0.9, "RPBE": 1.42}}, "rise_of_the_top_from_the_clean_face_eV": {"rev-vdW-DF2": 0.12, "r²SCAN+rVV10": 0.04, "optB88-vdW": 0.18, "RPBE": 0.37, "range": "0.33 eV, 186% of their mean size (0.14 eV without RPBE)", "signs": "agree"}, "rates": {"about": "By transition-state theory, at kT/h over the highest in free energy of the top and the two sides, with no tunnelling, diffusion or count of equivalent paths. Where two fragments meet, a constant is per site, and is to be multiplied by both coverages. The adsorbate's atoms vibrate harmonically on a rigid slab, with imaginary modes and those under 50 cm⁻¹ raised to that, which understates the entropy of what is loosely bound. They leave out the layer's own vibrations and the entropy of its arrangements. The products apart have no energy here, so no rise to them is counted.", "°C": [200, 300, 400], "forward": {"rev-vdW-DF2_zero_point_change_to_the_top_eV": -0.19, "rev-vdW-DF2_prefactor_over_the_top_at_300_°C_per_s": "4.2e+12", "log10_rate_constant_per_s": {"rev-vdW-DF2": [0.8, 2.9, 4.4], "r²SCAN+rVV10": [1.1, 3.2, 4.7], "optB88-vdW": [-0.6, 1.8, 3.5], "RPBE": [-2.7, 0.0, 2.0], "range": [3.8, 3.2, 2.7], "range_without_RPBE": [1.7, 1.4, 1.2]}}, "from_the_gas": {"about": "Of an ideal gas that is trapped at every collision, and then either leaves or takes this step, on 15 sites a nm². It assumes a free way to where the path begins, which may be a ready hole in the layer, so the real chance may be orders of magnitude lower.", "collisions_per_site_and_s_at_10_Pa": [5000.0, 4500.0, 4200.0], "log10_chance_per_collision_if_the_way_in_is_free": {"rev-vdW-DF2": [0.0, 0.0, -0.2], "r²SCAN+rVV10": [0.0, 0.0, 0.0], "optB88-vdW": [0.0, 0.0, 0.0], "RPBE": [-23.2, -20.0, -17.6], "range": [23.2, 20.0, 17.6], "range_without_RPBE": [0.0, 0.0, 0.2]}}}, "in_rev-vdW-DF2": {"apart": {"Ni(dmap)2*": "O to 1 Al (×2)"}, "along_the_path": {"before": {"eV_against_the_top_on_the_structures_mesh": -1.29, "parting_C25–H26_Å": 1.11, "bonded": "O to 1 Al (×2)"}, "top": {"eV_against_the_top_on_the_structures_mesh": 0.0, "parting_C25–H26_Å": 1.69, "bonded": "O to 1 Al (×2); C to 1 Ni; H to 1 Ni"}, "after": {"eV_against_the_top_on_the_structures_mesh": -0.73, "parting_C25–H26_Å": 2.58, "bonded": "O to 1 Al (×2); C to 1 Al and 1 Ni; H to 1 Al and 2 Ni"}}, "at_the_top": {"bonds_to_the_slab_Å": {"O8–Al(s)": [1.85], "C25–Ni(s)": [2.32], "H26–Ni(s)": [1.5], "O27–Al(s)": [1.88]}, "own_bonds_Å": {"C2–C6": 1.52, "Ni1–O8": 1.97, "C6–O8": 1.43, "C6–C9": 1.52, "Ni1–N12": 2.22, "C9–N12": 1.49, "N12–C13": 1.47, "N12–C17": 1.48, "C21–C25": 1.52, "Ni1–O27": 2.08, "C25–O27": 1.42, "C25–C28": 1.53, "Ni1–N31": 2.06, "C28–N31": 1.49, "N31–C32": 1.48, "N31–C36": 1.48}, "bader_charge_e": -1.07, "bader_charges_e": {"Ni1": 0.71, "C2": 0.02, "C6": 0.49, "O8": -1.28, "C9": 0.28, "N12": -0.93, "C13": 0.32, "C17": 0.29, "C21": 0.02, "C25": 0.39, "O27": -1.24, "C28": 0.29, "N31": -0.93, "C32": 0.3, "C36": 0.3}, "work_function_eV": {"the_layer_alone": 4.51, "with_it": 2.99}, "moment_of_the_cell_μB": 1.19, "wavenumbers_cm-1": "832i 44 54 67 76 90 93 109 114 137 149 160 180 186 192 197 205 214 227 257 267 276 284 295 297 303 331 346 373 391 406 411 443 452 462 470 495 524 530 629 656 782 789 832 849 890 899 914 928 965 976 997 1005 1010 1036 1064 1065 1078 1082 1107 1131 1152 1156 1167 1171 1214 1224 1266 1284 1299 1329 1340 1342 1352 1367 1380 1385 1388 1401 1405 1416 1419 1421 1427 1430 1434 1435 1441 1445 1451 1455 1459 1464 1875 2819 2863 2864 2875 2881 2885 2889 2890 2905 2926 2938 2947 2956 2988 2993 3000 3004 3007 3023 3028 3041 3054 3065", "to_the_nearest_spectators_Å": ["H18–H(l) 2.29", "H23–H(l) 2.32", "O8–H(l) 2.52"], "structure_Å": "Ni1 0.00 0.00 2.60; C2 0.81 -3.06 3.79; H3 1.69 -3.53 3.33; H4 1.15 -2.11 4.25; H5 0.44 -3.73 4.58; C6 -0.26 -2.81 2.74; H7 -0.41 -3.75 2.17; O8 0.17 -1.80 1.83; C9 -1.63 -2.38 3.25; H10 -2.02 -3.06 4.03; H11 -2.32 -2.43 2.39; N12 -1.64 -0.97 3.74; C13 -1.47 -0.95 5.20; H14 -0.49 -1.36 5.48; H15 -1.55 0.07 5.58; H16 -2.25 -1.56 5.69; C17 -2.96 -0.37 3.41; H18 -3.08 -0.37 2.32; H19 -3.00 0.66 3.78; H20 -3.78 -0.95 3.88; C21 3.55 1.88 2.76; H22 4.38 1.49 2.13; H23 3.82 2.90 3.07; H24 3.52 1.23 3.65; C25 2.22 1.85 2.02; H26 2.50 3.26 1.14; O27 1.83 0.51 1.76; C28 1.10 2.59 2.73; H29 1.50 3.47 3.28; H30 0.38 2.99 2.00; N31 0.27 1.76 3.65; C32 -0.93 2.55 3.98; H33 -1.51 2.74 3.07; H34 -0.64 3.52 4.43; H35 -1.55 2.01 4.70; C36 1.02 1.46 4.89; H37 1.44 2.39 5.32; H38 1.84 0.76 4.67; H39 0.35 1.00 5.62; Al(s) -0.19 -1.75 0.02; Ni(s) 2.32 2.57 -0.18; Al(s) 2.11 0.07 -0.04; H(l) -5.23 0.33 1.99; H(l) 5.03 4.38 1.75; H(l) 2.66 -2.18 1.74"}}, "notes": ["In RPBE the reactant lies above the free molecule at this structure, so barriers and rates from that state mean little there."], "doubts": ["The barrier to getting through the layer from the gas has no estimate here, and may be what limits this step."], "run_times": ["a search for a fragment's layers with the learned potential PET-MAD (208 atoms): 7,229 s on 16 vCPUs (AMD EPYC).", "anneals by molecular dynamics, and relaxations with a learned potential, and not DFT (128 atoms): 159 s on one shared H100.", "relaxations with a learned potential, and not DFT (128 atoms): 1 s on one shared H100.", "rev-vdW-DF2 relaxation of a slab in our DFT code, 4 runs (128 atoms): 137 to 263 s each on 16 vCPUs (AMD EPYC, Intel Xeon).", "rev-vdW-DF2 single point on a slab in our DFT code, with a search for lower electronic states, 3 runs (128 atoms): 202 to 323 s each on 16 vCPUs (AMD EPYC, Intel Xeon).", "a search for a fragment's poses with the learned potential PET-MAD (151 atoms): 1,405 s on 16 vCPUs (AMD EPYC).", "a search for a step's saddles with the learned potential PET-MAD, 3 runs (151 to 167 atoms): 1,856 to 3,048 s each on 16 vCPUs (AMD EPYC, Intel Xeon).", "a search for a fragment's poses among spectators with the learned potential PET-MAD (167 atoms): 784 s on 16 vCPUs (Intel Xeon).", "rev-vdW-DF2 search for a saddle and its ends in our DFT code, with the learned potential PET-MAD choosing the steps, 3 runs (167 atoms): 2,196 to 4,252 s each on 16 vCPUs (AMD EPYC, Intel Xeon).", "r²SCAN+rVV10 single point on a slab in our DFT code, with a search for lower electronic states (128 atoms): 273 s on 16 vCPUs (AMD EPYC).", "optB88-vdW single point on a slab in our DFT code, with a search for lower electronic states (128 atoms): 210 s on 16 vCPUs (Intel Xeon).", "RPBE single point on a slab in our DFT code, with a search for lower electronic states (128 atoms): 206 s on 16 vCPUs (Intel Xeon).", "rev-vdW-DF2 single point on a slab in our DFT code, with a search for lower electronic states (167 atoms): 386 s on 32 vCPUs (Intel Xeon).", "r²SCAN+rVV10 single point on a slab in our DFT code, with a search for lower electronic states (167 atoms): 556 s on 32 vCPUs (Intel Xeon).", "optB88-vdW single point on a slab in our DFT code, with a search for lower electronic states (167 atoms): 643 s on 32 vCPUs (Intel Xeon).", "RPBE single point on a slab in our DFT code, with a search for lower electronic states (167 atoms): 203 s on 32 vCPUs (Intel Xeon).", "rev-vdW-DF2 force constants of an adsorbate by finite differences in our DFT code, 7 runs (167 atoms): 1,732 to 3,054 s each on 16 vCPUs (AMD EPYC, Intel Xeon)."]}